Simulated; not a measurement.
{"formula": "NH4Ni(HCO2)Cl2", "space_group": "C2/c", "property": "lattice thermal conductivity", "of": {"temperature_K": 300}, "method": {"name": "the phonons' Boltzmann equation with three-phonon, four-phonon and isotope scattering but none by spins, and wave-like tunnelling between branches, on forces from r²SCAN+U+rVV10", "program": "The DFT code, phono3py 4.13 and FourPhonon 1.3, with our own scripts for the force constants", "known_error": "In our tests near 300 K, some in PBEsol, crystals that were too anharmonic for this method or had imaginary modes came out at 0.3 to 4 times the measured value."}, "notes": ["The crystal is taken as perfectly ordered, and any mixing of its elements on one kind of site, as in a solid solution, would usually lower the conductivity, and greatly if their masses differ widely.", "The forces are those of the ferromagnetic state that was calculated, at 0 K. Heat that the spins carry is left out, and so is their scattering of phonons. That scattering would lower the lattice's part, above all where the spins are disordered. In our test at 300 K, MnF₂, MnO and MnTe, and NiO and Fe₂O₃ with a U, came out at 0.7 to 1.4 times their measured conductivities, but Cr₂O₃ at 3.4 times.", "Wavevectors q are in the reciprocal axes of the conventional cell.", "The remaining notes are on the crystal's structure and ground state.", "In our tests on oxides of divalent Mn or Ni, the gap in r²SCAN with a U was mostly too narrow, by up to 1.8 eV.", "r²SCAN+U+rVV10 can choose the wrong magnetic order, or give one to a crystal that really has none."], "caution": "Some of these results are doubtful; see the notes after them.", "values": {"conductivity_W_per_m_K": null}, "structure": {"cell": {"a": 7.483, "b": 11.311, "c": 6.734, "beta": 107.79}, "sites": [["N", "4e", 0, 0.3217, 0.25], ["H", "4e", 0, 0.6798, 0.25], ["H", "8f", 0.0171, 0.2688, 0.3805], ["H", "8f", 0.1139, 0.3756, 0.269], ["Ni", "4a", 0, 0, 0], ["C", "4e", 0, 0.7769, 0.25], ["O", "8f", 0.0099, 0.1736, 0.5863], ["Cl", "8f", 0.2328, 0.0431, 0.3285]], "relaxed_in": "r²SCAN+U+rVV10 (U = 2.4 eV on Ni)", "starting_structure": "a calculated one from the Materials Project"}, "ground_state": {"method": "r²SCAN+U+rVV10", "program": "dft", "energy_above_hull_meV_per_atom": 50, "magnetic_order": "ferromagnetic", "kind_of_order_is_decided_in_this_method": false}, "notes_on_the_results": {"notes": ["The conductivity isn't settled, since the calculation gives its phonons a mean width of 68.1% of their frequencies, counting none as over 100%, which is too wide for the method, whose limit is 8%. That width may be the method's error, since the crystal has stiff bonds, with phonons up to 3427 cm⁻¹, and where such bonds swing, as in a molecular ion, this method can overstate four-phonon scattering. Without four-phonon scattering, whose calculated rates are unsure once they are so high, the mean width would be 3.9%. The fitted force constants give no imaginary phonon.", "Much of the heat would pass by tunnelling between modes, which this method overestimates in a crystal of weakly bound layers, chains or molecules. The solution itself came to 1.94 W/(m K), as a mean over directions. That and the figures below may be far off, and count as no values. In our tests, crystals that were too anharmonic mostly came out at 0.4 to 0.9 times their measured conductivities, but CuI at 4 times. The force constants were fitted to the forces in 70 randomly displaced supercells, with Born charges found by perturbation theory with PBEsol+U, on the crystal as relaxed in that, with a U of 6.2 eV on Ni.", "By direction, the solution came to 2.08 W/(m K) along a, 2.10 along b and 1.76 along c, and its principal values are 1.61, 2.10 and 2.12. The lowest lies 15° from the normal to a and b. The lowest isn't settled, since much of it is tunnelling between modes, which this method overestimates across weakly bound layers or chains. The middle principal value, 2.10, may be too high, since 91% of it is tunnelling between modes, which this method overestimates across weakly bound chains or molecules.", "The heat capacity is 2.00 MJ/(m³ K). In displacements as large as classical thermal motion's, the cubic forces are 15% of the harmonic ones. The strongest bonds set that figure, which says little of a loosely held atom. Over all the modes, most of which carry little heat, the phonons' widths are on average 68.1% of their frequencies, and would be 3.9% without four-phonon scattering. Four-phonon collisions make 75% of the scattering of those that carry the heat.", "Half of the heat is carried by phonons below 47 cm⁻¹, and nine tenths below 91, in a spectrum that reaches 3427 and whose widest gap runs from 1748 to 3031. Half is carried by free paths of over 4.3 nm, in modes that hold 0.45% of the heat capacity. Half is carried by phonons that are faster than 2.7 km/s, and half by those that live longer than 1.7 ps. These medians follow whichever modes still carry the heat, so more scattering can raise them.", "By frequency, in steps of 20 cm⁻¹ from zero, the shares of the heat are 11, 22, 48, 5, 4, 3, 1 and 1%, with 5% above 160. By branch, counted from the lowest at each wavevector, the first 6 carry 20, 24, 4, 38, 2 and 2%, and the other 66 together 8%.", "These are the 8 modes with the largest shares of the heat on this mesh of 294 wavevectors, each with its number of equivalent wavevectors, its frequency, speed and lifetime, and their joint share: branch 4 at q = (0, 0, 1/7), ×2, 47 cm⁻¹, 6.3 km/s, 4.6 ps, 11.5%; branch 4 at q = (1/7, 0, −1/7), ×2, 47 cm⁻¹, 6.1 km/s, 3.7 ps, 8.6%; branch 4 at q = (0, 1/3, 0), ×2, 42 cm⁻¹, 4.0 km/s, 2.5 ps, 3.8%; branch 2 at q = (0, 1/3, 1/7), ×4, 35 cm⁻¹, 2.8 km/s, 2.8 ps, 2.9%; branch 4 at q = (1/7, 0, 1/7), ×2, 51 cm⁻¹, 5.6 km/s, 1.6 ps, 2.5%; branch 4 at q = (1/7, 1/3, 0), ×4, 49 cm⁻¹, 3.8 km/s, 1.2 ps, 2.4%; branch 1 at q = (1/7, 0, 0), ×2, 13 cm⁻¹, 2.1 km/s, 8.8 ps, 2.2%; branch 2 at q = (2/7, 1/3, −1/7), ×4, 41 cm⁻¹, 3.2 km/s, 2.1 ps, 2.2%. The modes nearest Γ also stand for the longer waves that the mesh misses, so their shares, and those of the lowest frequencies, depend on the mesh. The four-phonon rates are sampled at random, so the lifetime and share of a mode that is scattered mostly that way can be far off.", "It would be 72% higher without four-phonon scattering, the same with one isotope of each element, and the same by relaxation times, which treat every collision as resisting the flow. Tunnelling between modes gives 87% of it, or 1.7 W/(m K), which is left out of the shares of the heat above. Our own correction for the longest sound waves, which phono3py's mesh samples poorly, gives 3% of the conductivity. In grains of 100 nm, whose walls scatter every phonon, it is 1.92 W/(m K), or 99% as much. That includes 1.7 W/(m K) of tunnelling, which was calculated again with the walls' scattering added to the modes' widths. Of the heat in those grains, tunnelling aside, half is carried below 47 cm⁻¹ and nine tenths below 98, and the lowest three branches carry 51%. Tunnelling isn't calculated again for the mean values without four-phonon scattering and with one isotope of each element, but is held at 1.7 W/(m K).", "By the fitted force constants, the lowest optical mode at Γ is 18 cm⁻¹, with 49% of its kinetic energy on Cl, 30% on O and 13% on C; and the lowest mode of the waves that double the cell, at q = (1/2, 1/2, 0), is 25 cm⁻¹, with 36% of its kinetic energy on Cl, 33% on Ni and 18% on O. Under 40 cm⁻¹ the fit can be off by tens of cm⁻¹, and can hide a weak instability. A mode can be low because its atoms are heavy, so these shares needn't show which atom is held most loosely.", "At 300 K its phonons are strongly damped. Heat then also shifts their frequencies, which is left out, and can change the value by a third or more. The widths and the four-phonon share may be too high, and the conductivity too low, since the crystal has stiff bonds, with phonons up to 3427 cm⁻¹, and where such bonds swing, as in a molecular ion, this method can overstate four-phonon scattering. Hydrogen's zero-point motion is large, and its effect on the force constants is left out. In our test, r²SCAN gave LiH 1.5 times its measured conductivity, and NaH 3 times a pressed pellet's.", "In its harmonic spectrum, by frozen waves, a mode at Γ or on the zone's boundary is too soft, beside the calculation's noise, to be sure of its frequency or that it's real.", "The remaining notes are on the crystal's structure and ground state.", "The magnetic order is undecided, since the lowest states are too close to rank with confidence.", "The gap depends on the order: in r²SCAN+U+rVV10 and on the same k-points, another state, with opposed spins and no net moment, has a gap that is 0.24 eV wider."]}, "run_times": {"this_property": ["Drawing of randomly displaced supercells: 2 s on 4 vCPUs (AMD EPYC).", "r²SCAN+U+rVV10 single point, 74 runs (spin-polarised): from 8 s (72 atoms, 4 k-points) to 44 s (120 atoms, 2×2×2 k-mesh) on 16 vCPUs (AMD EPYC), summing to 24 min.", "PBEsol+U single point (24 atoms, 36 k-points, spin-polarised): 10 s on 4 vCPUs (AMD EPYC).", "PBEsol+U relaxation, 3 runs (24 atoms, spin-polarised): from 7 s (36 k-points, 2 steps) to 17 s (144 k-points, 2 steps) on 16 vCPUs (AMD EPYC), summing to 41 s.", "PBEsol+U single point with band energies, 2 runs (24 atoms, 144 k-points, spin-polarised): 13 s (bands at 27 k-points) and 21 s (bands at 84 k-points) on 16 vCPUs (AMD EPYC).", "PBEsol+U DFPT permittivity and Born charges with their ground state (24 atoms, 36 k-points, further k-points of its own for the field's response, spin-polarised): 28 s on 16 vCPUs (AMD EPYC).", "phono3py and FourPhonon, phonon Boltzmann transport with three-phonon scattering and randomly sampled four-phonon processes, after a fit of force constants to given forces (24 atoms, 294 three-phonon q-points): 9.7 min on 16 vCPUs (AMD EPYC).", "Together these used 9.5 vCPU-hours."]}}